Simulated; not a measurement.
{"formula": "Am6WO12", "space_group": "R-3", "property": "effective masses", "method": {"name": "r²SCAN without spin–orbit coupling or phonons, as the bare bands' conductivity masses, averaged over each edge's carriers at 300 K", "program": "The DFT code and BoltzTraP2 26.3.1", "known_error": "Our tests don't cover masses that fail their checks, or that are from a gap under 0.1 eV."}, "notes": ["Carrier masses, by BoltzTraP2 on the DFT code's bands in r²SCAN without spin–orbit coupling, whose gap is 0.09 eV. They are averaged over the carriers in all of a band edge's valleys at 300 K, with one relaxation time. The figures in these notes are only a guide, and aren't given as values.", "In reality an actinide's 5f bands are much changed by spin–orbit coupling and by correlation, which are left out, so the figures for any edge that is made of them are only a rough guide.", "The remaining notes are on the crystal's structure and ground state.", "Nearly all the compounds of Am from which the hull is built are copies of like elements' compounds, so a missing competing phase is likelier than usual.", "A partly filled 5f shell has several states in r²SCAN, and a calculation can end in one that is up to 0.1 eV per atom above the lowest, with another gap and another ranking of the magnetic orders. In our tests against measurement, r²SCAN bound trivalent americium too weakly, by about 0.8 eV for each Am atom, and tetravalent by 0.4. So it can make americium divalent where it really isn't.", "The ground state's moments on americium are the spins alone, without the orbital moments that spin–orbit coupling brings. In trivalent americium, the usual kind, the orbital moment cancels the spin, so americium may really have no moment.", "r²SCAN puts the filled 5f levels of americium too high and the empty ones too low, so the real gap may be much wider than r²SCAN's, as it was by 1.5 to 2 eV in our tests of three dioxides.", "The ground state's two gaps alone don't show whether spin–orbit coupling has inverted the bands.", "r²SCAN can choose the wrong magnetic order, or give one to a crystal that really has none."], "caution": "Some of these results are doubtful; see the notes after them.", "structure": {"cell": {"a": 10.004, "c": 9.677}, "sites": [["Am", "18f", 0.0478, 0.2571, 0.6513], ["W", "3a", 0, 0, 0], ["O", "18f", 0.0334, 0.226, 0.4016], ["O", "18f", 0.0404, 0.1803, 0.8918]], "relaxed_in": "r²SCAN", "starting_structure": "a guess, made by putting other elements into another crystal's structure, with its cell estimated from like compounds, by learned potentials and a fit to DFT's volumes"}, "values": {"electron_mass_mₑ": null, "hole_mass_mₑ": null}, "ground_state": {"method": "r²SCAN", "program": "dft", "energy_above_hull_meV_per_atom": 0, "magnetic_order": "ferromagnetic"}, "notes_on_the_results": {"notes": ["Electrons, whose edge lies at Γ: 1.50 mₑ in the ab plane and 7.78 along c, with a harmonic mean of 2.05. Their density-of-states mass, that of one band with both spins which would hold as many carriers as all their valleys do, is 1.17 mₑ. At the edge's own wavevector, the next band of its spin lies 0.26 eV higher. Among the states within 0.1 eV of the edge, that vertical distance falls to about 0.18 eV. The other spin's edge lies about 1.00 eV higher.", "Holes, whose edge lies at Γ: 11.1 mₑ in the ab plane and 2.47 along c, with a harmonic mean of 5.12. Their density-of-states mass, that of one band with both spins which would hold as many carriers as all their valleys do, is 4.75 mₑ. At the edge's own wavevector, the next band of its spin lies 0.16 eV lower. Among the states within 0.1 eV of the edge, that vertical distance falls to about 0.06 eV. The other spin's edge lies about 3.01 eV lower.", "With a gap under 0.1 eV the masses are unsure, since a slight error in the levels could close it, or change a light mass greatly.", "The remaining notes are on the crystal's structure and ground state.", "The gap depends on the magnetic order: on the k-points of the final runs in r²SCAN, an order with opposed spins at +11.7 meV per Am has a gap of about 0.4 eV, where the given order has none."]}, "run_times": {"this_property": ["r²SCAN single point with band energies, 5 runs (19 atoms, 324 k-points, spin-polarised): from 2.2 min (bands at 34 k-points) to 4.3 min (bands at 225 k-points) on 16 vCPUs (Intel Xeon), summing to 15 min.", "BoltzTraP2, band interpolation and Boltzmann transport (19 atoms, 11 bands, 325 irreducible k-points): 6 s on 4 vCPUs (AMD EPYC).", "Together these used 4.0 vCPU-hours."]}}